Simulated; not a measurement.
{"material": "amorphous Sb₅₀S₅₀", "nominal_atomic_percent": {"S": 50.0, "Sb": 50.0}, "how_its_cells_were_made": "A learned potential (a NEP) cooled 6 melts of about 100 atoms (starting temperature 1200 K) at 0.7 K/ps, under 0.3 GPa, and another, PET-MAD, annealed them. VASP, in r²SCAN+rVV10 without spin, then relaxed each glass's atoms and volume at 0 K. The melts were cooled under a load, which was chosen to bring six trial glasses near their measured densities. So fast a quench leaves more disorder than a real glass has, and the composition may really crystallise or unmix.", "cell": "Number 5 of 6. One cell's values scatter about the glass's.", "atoms_in_the_cell": {"S": 50, "Sb": 50}, "structure": {"method": "A learned potential's quench, last relaxed in r²SCAN+rVV10 by our DFT code.", "cubic_cell_side_angstrom": 14.208, "positions_angstrom": {"S": [[10.16, 3.75, 4.23], [6.7, 3.76, 3.88], [1.7, 12.41, 13.66], [2.1, 8.56, 12.07], [9.31, 8.57, 0.23], [7.84, 2.2, 7.05], [11.53, 6.04, 13.85], [4.49, 3.59, 14.13], [5.92, 7.29, 6.11], [11.69, 3.02, 11.52], [11.25, 2.59, 1.09], [12.5, 0.3, 13.51], [7.38, 11.52, 1.88], [8.36, 1.94, 10.41], [10.65, 10.12, 9.32], [10.47, 11.79, 5.94], [14.04, 9.88, 9.58], [4.71, 9.89, 13.95], [3.67, 11.31, 2.31], [10.85, 1.16, 6.86], [3.36, 2.28, 3.34], [2.06, 2.72, 6.55], [8.85, 5.34, 11.23], [4.66, 6.22, 2.27], [13.58, 13.65, 5.23], [0.33, 3.85, 14.18], [14.21, 2.23, 3.17], [3.04, 5.04, 11.08], [7.08, 10.46, 7.93], [14.11, 1.06, 8.63], [4.69, 1.46, 11.35], [3.27, 8.83, 8.72], [10.24, 11.77, 13.64], [14.1, 7.38, 0.99], [10.82, 13.59, 10.46], [7.46, 13.59, 12.58], [7.8, 8.83, 11.1], [5.43, 6.86, 12.96], [4.98, 3.98, 8.39], [8.78, 7.01, 8.23], [3.8, 11.33, 6.37], [8.51, 5.19, 1.22], [13.05, 3.94, 6.13], [6.04, 0.86, 1.68], [12.0, 5.89, 9.18], [4.54, 12.17, 11.08], [1.53, 6.31, 6.6], [8.61, 9.23, 4.43], [4.68, 0.42, 7.74], [8.97, 0.09, 3.78]], "Sb": [[8.82, 0.02, 7.63], [12.23, 0.79, 3.63], [11.7, 7.33, 3.2], [3.35, 5.64, 13.51], [14.15, 10.71, 7.23], [8.28, 4.94, 5.35], [13.05, 4.03, 1.95], [11.51, 9.66, 14.06], [9.97, 7.55, 10.37], [1.16, 5.77, 4.18], [12.31, 8.06, 5.88], [5.44, 5.24, 10.52], [3.43, 2.21, 8.92], [8.2, 12.57, 5.32], [0.57, 4.34, 7.76], [2.39, 9.32, 6.44], [6.2, 3.12, 12.45], [6.13, 9.28, 4.66], [6.52, 8.08, 8.45], [2.08, 12.84, 7.37], [0.72, 0.13, 10.79], [4.1, 12.29, 14.17], [2.18, 11.9, 10.11], [12.95, 13.17, 1.34], [1.31, 7.88, 9.83], [4.54, 8.91, 11.74], [13.91, 5.98, 13.18], [1.73, 9.13, 1.31], [6.4, 7.96, 2.06], [12.71, 12.74, 11.82], [1.33, 0.08, 1.13], [0.26, 10.24, 3.54], [8.15, 13.79, 1.5], [8.05, 10.62, 13.81], [9.85, 9.48, 6.74], [8.47, 10.94, 9.98], [10.19, 4.02, 13.37], [11.69, 10.17, 2.69], [5.69, 2.0, 5.98], [11.31, 5.56, 6.87], [3.13, 7.77, 3.45], [4.79, 0.31, 3.73], [12.51, 13.69, 7.52], [8.77, 6.88, 3.24], [10.15, 3.79, 9.77], [3.49, 4.13, 5.02], [8.67, 3.04, 2.4], [1.97, 12.67, 3.46], [6.21, 13.91, 10.44], [9.59, 0.74, 12.15]]}}, "density": {"method": "The volume that VASP's r²SCAN+rVV10 gave after the learned potential's quench.", "known_error": "It was about 4% under the measured density in 32 chalcogenide glasses and films.", "g_per_cm3": 4.45}, "thermal_conductivity": {"method": "Calculated by the harmonic theory of Allen and Feldman, in r²SCAN+rVV10 without spin, by our plane-wave PAW DFT code. That relaxed the cell's atoms again at its volume, to 0.003 eV/Å, and found its force constants by perturbation theory, at 300 eV and Γ. They were interpolated to 4×4×4 wavevectors, with the long-ranged forces of the Born charges. A mode's diffusivity sums its couplings to the others by the heat flux, and we gave that sum's delta function a Gaussian's standard deviation of 0.44 meV, which is four spacings of the lower half of the modes. The modes have Bose–Einstein statistics, and the structure is frozen at every temperature. Anharmonicity, the long free paths of sound waves, any electrons' heat and a film's interfaces are left out.", "known_error": "It usually reads low, and it failed its check on changes. For about 35 chalcogenide glasses and films at room temperature, it gave a median of about 0.75 of the measured value, and 0.6 to 1.15 for eight in ten. Most bulk selenides read about 0.7, as did Ge₂Sb₂Te₅, the best-measured film, while one laboratory's films and two Te-rich glasses mostly read high. It followed the changes among bulk Ge–Ga–Se glasses, but among like tellurides it did worse than assuming none. Other temperatures are unchecked, and many such glasses soften or crystallise below 600 K.", "at_300_k_w_per_m_k": 0.181, "along_x_y_and_z_at_300_k_w_per_m_k": [0.173, 0.181, 0.189], "by_temperature_w_per_m_k": {"100 K": 0.151, "150 K": 0.166, "200 K": 0.174, "250 K": 0.179, "300 K": 0.181, "400 K": 0.184, "500 K": 0.185, "600 K": 0.186}}, "dielectric_response": {"method": "Perturbation theory in r²SCAN+rVV10 by our DFT code, on one shifted k-point, with the ions' part from the harmonic modes at Γ. One soft mode can dominate that part in a cell.", "known_error": "These weren't checked against measurements, and defect levels in a quenched cell's gap can inflate them. In 99 chalcogenide cells the electronic constant was a median 6% above that of a method in VASP, and the static one 9%.", "electronic_dielectric_constant": 10.7, "static_dielectric_constant": 23.7, "mean_born_charges_e": {"S": -2.25, "Sb": 2.25}}, "run_times": ["r²SCAN+rVV10 relaxation, perturbation theory with a field and Allen–Feldman sums in our DFT code (100 atoms): 762 s on 16 vCPUs (AMD EPYC)."]}